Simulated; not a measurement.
{"formula": "C7H6N4S", "space_group": "P-1", "property": "lattice thermal conductivity", "of": {"temperature_K": 300}, "method": {"name": "the phonons' Boltzmann equation with three-phonon, four-phonon and isotope scattering, and wave-like tunnelling between branches, on forces from r²SCAN+rVV10", "program": "The DFT code, phono3py 4.13 and FourPhonon 1.3, with our own scripts for the force constants", "known_error": "In our tests near 300 K, some in PBEsol, crystals that were too anharmonic for this method or had imaginary modes came out at 0.3 to 4 times the measured value."}, "notes": ["An element's sites are numbered in the order in which the structure lists them.", "Wavevectors q are in the reciprocal axes of the conventional cell.", "The remaining notes are on the crystal's structure and ground state.", "In a crystal of molecules, the gap in r²SCAN+rVV10 was typically 35 to 45% narrower than by G₀W₀ in our tests."], "caution": "Some of these results are doubtful; see the notes after them.", "values": {"conductivity_W_per_m_K": null}, "structure": {"cell": {"a": 3.784, "b": 8.569, "c": 11.742, "alpha": 86.89, "beta": 89.66, "gamma": 83.25}, "sites": [["C", "2i", 0.0303, 0.249, 0.2408], ["C", "2i", 0.06, 0.6794, 0.6548], ["C", "2i", 0.0564, 0.0316, 0.8261], ["C", "2i", 0.0744, 0.9047, 0.7444], ["C", "2i", 0.1766, 0.3571, 0.1673], ["C", "2i", 0.3184, 0.3351, 0.0583], ["C", "2i", 0.3461, 0.7699, 0.472], ["H", "2i", 0.2175, 0.9245, 0.1527], ["H", "2i", 0.129, 0.7753, 0.4106], ["H", "2i", 0.186, 0.1303, 0.7905], ["H", "2i", 0.1898, 0.9892, 0.9062], ["H", "2i", 0.5013, 0.867, 0.452], ["H", "2i", 0.4867, 0.3425, 0.5318], ["N", "2i", 0.003, 0.4677, 0.357], ["N", "2i", 0.2064, 0.7864, 0.5861], ["N", "2i", 0.2135, 0.9222, 0.6412], ["N", "2i", 0.4435, 0.3145, 0.9692], ["S", "2i", 0.1757, 0.5296, 0.2375]], "relaxed_in": "r²SCAN+rVV10", "starting_structure": "a measured one from the Crystallography Open Database"}, "ground_state": {"method": "r²SCAN+rVV10", "program": "dft", "energy_above_hull_meV_per_atom": 306, "magnetic_order": "none"}, "notes_on_the_results": {"notes": ["The conductivity isn't settled, since the calculation gives its phonons a mean width of 43.8% of their frequencies, counting none as over 100%, which is too wide for the method, whose limit is 8%. That width may be the method's error, since the crystal has stiff bonds, with phonons up to 3135 cm⁻¹, and where such bonds swing, as in a molecular ion, this method can overstate four-phonon scattering. Without four-phonon scattering, whose calculated rates are unsure once they are so high, the mean width would be 3.3%. The fitted force constants give no imaginary phonon.", "Much of the heat would pass by tunnelling between modes, which this method overestimates in a crystal of weakly bound layers, chains or molecules. The solution itself came to 2.42 W/(m K), as a mean over directions. That and the figures below may be far off, and count as no values. In our tests, crystals that were too anharmonic mostly came out at 0.4 to 0.9 times their measured conductivities, but CuI at 4 times. The force constants were fitted to the forces in 142 randomly displaced supercells, with Born charges found by perturbation theory with r²SCAN.", "By direction, the solution came to 2.48 W/(m K) along a, 2.20 along b and 2.53 along c, and its principal values are 1.82, 2.48 and 2.95. The lowest lies 36° from b. The lowest isn't settled, since much of it is tunnelling between modes, which this method overestimates across weakly bound layers or chains. The middle principal value, 2.48, may be too high, since 91% of it is tunnelling between modes, which this method overestimates across weakly bound chains or molecules.", "The heat capacity is 1.66 MJ/(m³ K). In displacements as large as classical thermal motion's, the cubic forces are 13% of the harmonic ones. The strongest bonds set that figure, which says little of a loosely held atom. Over all the modes, most of which carry little heat, the phonons' widths are on average 43.8% of their frequencies, and would be 3.3% without four-phonon scattering. Four-phonon collisions make 46% of the scattering of those that carry the heat.", "Half of the heat is carried by phonons below 25 cm⁻¹, and nine tenths below 72, in a spectrum that reaches 3135 and whose widest gap runs from 2267 to 3023. Half is carried by free paths of over 5.6 nm, in modes that hold 0.46% of the heat capacity. Half is carried by phonons that are faster than 2.1 km/s, and half by those that live longer than 2.7 ps. These medians follow whichever modes still carry the heat, so more scattering can raise them.", "By frequency, 21% of the heat is carried below 20 cm⁻¹, and from there, in steps of 10 cm⁻¹, the shares are 38, 13, 9, 5, 3, 4, 2 and 3%, with 3% above 100. By branch, counted from the lowest at each wavevector, the first 6 carry 27, 41, 8, 5, 5 and 2%, and the other 102 together 11%.", "These are the 8 modes with the largest shares of the heat on this mesh of 135 wavevectors, each with its number of equivalent wavevectors, its frequency, speed and lifetime, and their joint share: branch 2 at q = (1/9, 0, 0), ×2, 24 cm⁻¹, 3.3 km/s, 5.7 ps, 10.9%; branch 2 at q = (0, 1/5, 0), ×2, 18 cm⁻¹, 2.3 km/s, 8.2 ps, 5.7%; branch 1 at q = (0, 1/5, 0), ×2, 12 cm⁻¹, 2.1 km/s, 8.3 ps, 4.8%; branch 2 at q = (0, 0, 1/3), ×2, 22 cm⁻¹, 2.3 km/s, 5.2 ps, 4.7%; branch 2 at q = (1/9, 0, 1/3), ×2, 25 cm⁻¹, 2.8 km/s, 4.2 ps, 4.7%; branch 1 at q = (1/9, 0, 0), ×2, 14 cm⁻¹, 1.8 km/s, 8.3 ps, 4.6%; branch 1 at q = (0, 0, 1/3), ×2, 18 cm⁻¹, 2.5 km/s, 3.1 ps, 3.5%; branch 1 at q = (1/9, 0, −1/3), ×2, 26 cm⁻¹, 2.3 km/s, 2.9 ps, 2.2%. The modes nearest Γ also stand for the longer waves that the mesh misses, so their shares, and those of the lowest frequencies, depend on the mesh. The four-phonon rates are sampled at random, so the lifetime and share of a mode that is scattered mostly that way can be far off.", "It would be 17% higher without four-phonon scattering, the same with one isotope of each element, and the same by relaxation times, which treat every collision as resisting the flow. Tunnelling between modes gives 92% of it, or 2.2 W/(m K), which is left out of the shares of the heat above. In grains of 100 nm, whose walls scatter every phonon, it is 2.40 W/(m K), or 99% as much. That includes 2.2 W/(m K) of tunnelling, which was calculated again with the walls' scattering added to the modes' widths. Of the heat in those grains, tunnelling aside, half is carried below 27 cm⁻¹ and nine tenths below 75, and the lowest three branches carry 75%. Tunnelling isn't calculated again for the mean values without four-phonon scattering and with one isotope of each element, but is held at 2.2 W/(m K).", "By the fitted force constants, the lowest optical mode at Γ is 51 cm⁻¹, moving the atoms mostly along a, with 58% of its kinetic energy on C (16% on C3 and 11% on C4), 24% on N and 14% on S; and the lowest mode of the waves that double the cell, at q = (0, 0, 1/2), is 28 cm⁻¹, with 48% of its kinetic energy on C, 31% on N and 17% on S. Under 40 cm⁻¹ the fit can be off by tens of cm⁻¹, and can hide a weak instability. A mode can be low because its atoms are heavy, so these shares needn't show which atom is held most loosely.", "At 300 K its phonons are strongly damped. Heat then also shifts their frequencies, which is left out, and can change the value by a third or more. The widths and the four-phonon share may be too high, and the conductivity too low, since the crystal has stiff bonds, with phonons up to 3135 cm⁻¹, and where such bonds swing, as in a molecular ion, this method can overstate four-phonon scattering. Hydrogen's zero-point motion is large, and its effect on the force constants is left out. In our test, r²SCAN gave LiH 1.5 times its measured conductivity, and NaH 3 times a pressed pellet's.", "In its harmonic spectrum, by frozen waves, a mode at Γ or on the zone's boundary is too soft, beside the calculation's noise, to be sure of its frequency or that it's real.", "The remaining notes are on the crystal's structure and ground state.", "Its volume ends 6% smaller and its cell's c ends 6% shorter than in the measured structure from which it began. The calculation leaves out thermal and zero-point expansion."]}, "run_times": {"this_property": ["Drawing of randomly displaced supercells: 8 s on 4 vCPUs (AMD EPYC).", "r²SCAN+rVV10 single point, 146 runs: from 3 s (108 atoms, 4 k-points) to 25 s (180 atoms, 2 k-points) on 16 vCPUs, summing to 26 min.", "r²SCAN DFPT permittivity and Born charges with their ground state (36 atoms, 48 k-points, further k-points of its own for the field's response): 26 s on 16 vCPUs (Intel Xeon).", "phono3py and FourPhonon, phonon Boltzmann transport with three-phonon scattering and randomly sampled four-phonon processes, after a fit of force constants to given forces (36 atoms, 135 three-phonon q-points): 45 min on 32 vCPUs (AMD EPYC).", "Together these used 31 vCPU-hours."]}}